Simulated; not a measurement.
{"formula": "Sr3Rh3As2", "space_group": "Pnma", "property": "orbital make-up of the electronic states", "method": {"name": "r²SCAN, with Löwdin's projections of the states", "program": "our DFT code", "known_error": "In our tests on 61 crystals, our DFT code and VASP agreed within 0.05 eV on a centre and 1 point on a share nine times in ten, but another choice of orbitals often changes a share by 10 to 60% of itself, and typically moves a centre by 0.1 eV, or by 0.3 for an early metal's d and 0.7 for a metal's p."}, "notes": ["Our DFT code projects the states on free atoms' orbitals, made orthogonal by Löwdin's method, and our own script averages over energy, so counts and shares are approximate.", "A shell's centre is the mean energy of the middle 80% of its filled states, over all its element's atoms, and its marks are the means around their 10% and 90% points. Its count includes its share of the bonds, so a formally empty shell has one too.", "Energies are from the Fermi level, and states are counted down to −12 eV, or −17 for As 4s and As 4p. A shell may have gaps between its marks, so its centre is a mean and needn't be a level. Weight in a distant band can pull a mark far out, and the centre too.", "Densities of states are of both spins, and are converged to about 5%, except beside narrow peaks and in dips. Those at the Fermi level are averaged over about 0.1 eV, so beside a steep edge they take in its tail.", "The rest of the states lies in shells that aren't named, such as most elements' outer s, or in no orbital, as between the atoms. Most metals' empty p shells aren't projected on, so their neighbours' counts and shares take in part of that weight.", "The empty d shell of Sr is projected on for the shares, and not for the counts.", "The d shell of Sr is wide enough to take in part of the neighbours' states, so its weight at the Fermi level can be too high."], "structure": {"cell": {"a": 7.998, "b": 15.167, "c": 5.965}, "sites": [["Sr", "4c", 0.1591, 0.25, 0.0954], ["Sr", "8d", 0.0162, 0.1078, 0.6338], ["Rh", "4c", 0.3159, 0.25, 0.5316], ["Rh", "8d", 0.1435, 0.0382, 0.1099], ["As", "8d", 0.1434, 0.596, 0.8734]], "relaxed_in": "r²SCAN", "starting_structure": "a calculated one from the Alexandria database"}, "values": {"filled_shells": {"Rh 4d": {"electrons_per_atom": 8.7, "centre_eV": -2.18, "lower_mark_eV": -4.3, "upper_mark_eV": -1.1}, "As 4s": {"electrons_per_atom": 1.6, "centre_eV": -11.66, "lower_mark_eV": -12.0, "upper_mark_eV": -8.7}, "As 4p": {"electrons_per_atom": 3.9, "centre_eV": -3.86, "lower_mark_eV": -5.2, "upper_mark_eV": -0.9}}, "states_at_the_fermi_level_per_eV_per_atom": 0.36, "mean_states_per_eV_per_atom_in_ranges_from_the_fermi_level": {"−1.5 to 0 eV": 0.63, "−0.3 to 0 eV": 0.28, "0 to 0.3 eV": 0.44, "0 to 1.5 eV": 0.47}, "shares_at_the_fermi_level_percent": {"Rh 4d": 39, "Sr 4d": 27, "As 4p": 16, "As 4s": 2, "the rest": 16}, "states_at_the_fermi_level_per_eV_per_atom_of_its_element": {"Sr 4d": 0.26, "Rh 4d": 0.38, "As 4s": 0.022, "As 4p": 0.23}}, "ground_state": {"method": "r²SCAN", "program": "our DFT code", "energy_above_hull_meV_per_atom": 42, "magnetic_order": "none"}, "notes_on_the_results": {"notes": ["Within 1.5 eV of the Fermi level the density of states, per eV and atom and averaged over about 0.1 eV, is highest (1.66) at the lower end of that range. Within 1.5 eV of the Fermi level it is lowest (0.25) at −0.25 eV."]}, "run_times": {"this_property": ["Our DFT code, r²SCAN single point with density of states, 2 runs (32 atoms, 90 k-points, 495-point k-mesh for the density of states): 4.8 to 6.6 min each on 16 vCPUs (Intel Xeon).", "Of these, the runs added for the analysis of the shells (methods run: r²SCAN) used 77 vCPU-minutes.", "Of these, the runs added for the analysis of the Fermi level (methods run: r²SCAN) used 1.8 vCPU-hours.", "A calculation may also rest on runs that weren't added for it."]}}